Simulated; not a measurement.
{"molecule": "TiCp", "what": "The cross section and rate for the ionisation of (cyclopentadienyl)titanium by electrons, with its polarisability, in the gas", "formula": "C5H5Ti", "ligands": {"Cp": "cyclopentadienyl"}, "about": "Each species is calculated as one molecule in vacuum, in its lowest form found. Molecules are chosen to fill series, and some have never been made.", "series": ["The ions of MCp, in the gas", "The ions of TiX, in the gas", "The ions of TiCpHₙ, in the gas", "The ions of TiCpMeₙ, in the gas", "The ions of TiCpFₙ, in the gas", "The ions of TiCpClₙ, in the gas", "The ions of TiCpBrₙ, in the gas", "The ions of TiCp(NH2)ₙ, in the gas", "The ions of TiCp(NMe2)ₙ, in the gas", "The ions of TiCp(OH)ₙ, in the gas", "The ions of TiCp(OMe)ₙ, in the gas"], "method": {"structure": "The lowest form found of the neutral, a quartet, from starts that the learned potential OrbMol-v2 proposed. It was relaxed in ωB97X-D3(BJ), in PySCF.", "cross_section": "The binary-encounter-Bethe (BEB) model of Kim and Rudd (Phys. Rev. A 50, 3954), a formula with no fitted constant, on the binding and kinetic energies of Hartree–Fock orbitals from PySCF 2.15.1. Those are in def2-TZVP. The level with the largest share (99%) of the orbital that ωB97X-D3(BJ)'s ion lacks is moved to ωB97M-V's vertical ionisation energy, as is any that lies above that, and the others keep Hartree–Fock's energies, which are often too deep. The rates depend strongly on those levels, so they're rougher than the peak. It's the total over all the ions that a collision gives, but leaves out excitation followed by autoionisation. Orbitals of like energies are listed together. Atoms beyond Ne have that basis uncontracted, and SBKJC core potentials, after Huo and Kim (Chem. Phys. Lett. 319, 576). Ionisation from those cores is left out.", "on_G₀W₀'s_levels": "The same sum, on ωB97X-D3(BJ)'s orbitals in that basis, with their binding energies from PySCF's G₀W₀ (density-fitted, by analytic continuation), and with no level moved. Each estimates a band of the photoelectron spectrum, without spin–orbit coupling, though beyond about 20 eV a real band often breaks up into satellites. Levels that DFT puts deeper than 40 eV only keep DFT's energies, and are marked so. A level's make-up is Löwdin's, in the free atoms' orbitals. Each spin has levels of its own, which only roughly stand for the ion's multiplets.", "dipole_and_polarisability": "ωB97M-V without its VV10 term, in PySCF, with all electrons in x2c-TZVPPall and diffuse functions. The polarisability is the electronic part alone, from the dipole in small static fields."}, "checks_against_measurements": ["On 1 measured peak cross section of a transition metal's compound, BEB on Hartree–Fock's levels is off by 0.30 Å² (2.0%), but that is too few to judge. BEB on G₀W₀'s levels is off by 9.7%.", "The rates, and the cross sections away from the peak, aren't checked.", "On 23 measured first photoelectron bands of transition metals' compounds (mostly closed shells), G₀W₀ is off by a mean of 0.25 eV (2.6%) and at most 0.7 eV, which passes the limit of 5% that was set beforehand. Their deeper levels aren't checked.", "On 16 measured polarisabilities (of hydrides, halides, three metallocenes and OsO4), ωB97M-V is off by a mean of 0.31 Å³ (3.6%), which passes the limit of 6% that was set beforehand, as do its trends. It had no case like this one, so this counts as unchecked."], "doubts": ["Some of these results are doubtful; see the notes after them."], "vertical_ionisation_energy_eV": {"ωB97M-V": 5.48, "PBE0-D3(BJ)": 5.58, "r²SCAN-D4": 5.6, "B2GP-PLYP-D3(BJ)": 5.58, "CCSD(T)": 5.68}, "Hartree–Fock_orbitals_[binding_eV,kinetic_eV,electrons]": [[5.8, 8.9, 1, "moved to the ionisation energy"], [9.2, 30.1, 4], [10.3, 96.6, 1], [10.8, 99.3, 1], [14.5, 36.8, 4], [14.8, 26.4, 2], [15.2, 34.4, 4], [19.5, 26.2, 2], [20.3, 35.7, 4], [26.4, 41.4, 4], [32.1, 38.9, 2], [45.9, 64.6, 3], [50.3, 64.9, 3], [76.2, 36.6, 1], [79.9, 36.7, 1], [305.7, 435.9, 10]], "BEB_cross_section_Å²": {"8 eV": 1.39, "10 eV": 2.45, "12 eV": 3.76, "15 eV": 5.37, "20 eV": 8.22, "30 eV": 12.1, "50 eV": 14.8, "70 eV": 15.2, "100 eV": 14.5, "200 eV": 11.3, "500 eV": 6.64, "1000 eV": 4.03}, "its_peak": {"eV": 66, "Å²": 15.2}, "BEB_rate_coefficient_for_Maxwellian_electrons_m³_per_s": {"kT = 2 eV": {"value": 3.2e-15, "with_the_methods'_highest_and_lowest_ionisation_energies": [2.8e-15, 3.2e-15]}, "kT = 3 eV": {"value": 1.2e-14, "with_the_methods'_highest_and_lowest_ionisation_energies": [1.1e-14, 1.2e-14]}, "kT = 5 eV": {"value": 4.2e-14, "with_the_methods'_highest_and_lowest_ionisation_energies": [4e-14, 4.2e-14]}, "kT = 10 eV": {"value": 1.4e-13, "with_the_methods'_highest_and_lowest_ionisation_energies": [1.4e-13, 1.4e-13]}}, "on_G₀W₀'s_levels": {"G₀W₀_levels_[binding_eV,kinetic_eV,electrons,make-up]": [[5.8, 11.0, 1, "83% Ti 4s"], [7.3, 95.1, 1, "92% Ti 3d"], [7.7, 97.1, 1, "93% Ti 3d"], [9.3, 33.5, 4, "89% C 2p"], [13.4, 37.4, 4, "78% C 2p"], [13.6, 27.3, 2, "90% C 2p"], [14.0, 35.3, 4, "71% C 2p, 26% H 1s"], [17.8, 26.6, 2, "56% C 2p, 30% H 1s"], [18.3, 36.6, 4, "48% C 2p, 25% C 2s"], [22.8, 42.2, 4, "54% C 2s, 29% C 2p"], [27.2, 39.6, 2, "63% C 2s, 24% C 2p"], [41.5, 64.4, 3, "99% Ti 3p", "DFT's"], [43.6, 64.7, 3, "99% Ti 3p", "DFT's"], [66.8, 36.5, 1, "98% Ti 3s", "DFT's"], [68.7, 36.6, 1, "98% Ti 3s", "DFT's"], [279.8, 435.4, 10, "99% C 1s", "DFT's"]], "BEB_cross_section_Å²": {"8 eV": 1.02, "10 eV": 2.17, "12 eV": 3.52, "15 eV": 5.49, "20 eV": 8.8, "30 eV": 13.2, "50 eV": 16.4, "70 eV": 16.9, "100 eV": 16.1, "200 eV": 12.6, "500 eV": 7.38, "1000 eV": 4.47}, "its_peak": {"eV": 66, "Å²": 16.9}, "BEB_rate_coefficient_for_Maxwellian_electrons_m³_per_s": {"kT = 2 eV": 2.6e-15, "kT = 3 eV": 1.1e-14, "kT = 5 eV": 4.2e-14, "kT = 10 eV": 1.5e-13}, "agreement": "Its first level, at 5.82 eV, is 6% above ωB97M-V's vertical ionisation energy. Its peak is 11% above that on Hartree–Fock's levels, and its rate at kT = 3 eV is 9% below theirs."}, "in_ωB97M-V": {"dipole_moment_D": 1.32, "mean_polarisability_Å³": "It has no value, since the dipole didn't change linearly with the field."}, "atoms_in_ωB97X-D3(BJ)_Å": "Ti 0.000 0.000 0.000; C 0.034 1.718 -1.598; C -0.845 2.153 -0.577; C -0.091 2.334 0.603; C 1.254 2.010 0.319; C 1.336 1.628 -1.042; H -0.235 1.511 -2.624; H -1.908 2.320 -0.681; H -0.478 2.648 1.562; H 2.076 2.045 1.020; H 2.235 1.340 -1.567", "notes_on_the_results": {"doubts": ["The doublet of TiCp lies too close to its quartet to be sure of its spin."]}, "run_times": ["ωB97X-D3(BJ) relaxations of a neutral species, with its vibrations, and its single points in four functionals and with spin–orbit coupling, and its ions at that structure, its Hartree–Fock orbitals and its dipole in small fields, in PySCF (11 atoms): 1,520 s on 8 vCPUs (AMD EPYC).", "ωB97X-D3(BJ) single points of a neutral and its cation, with the neutral's Hartree–Fock orbitals and G0W0 levels, in PySCF (11 atoms): 246 s on 4 vCPUs (Intel Xeon)."]}